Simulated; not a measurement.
{"material": "amorphous Al₀.₆Si₀.₄O₁.₀₃N₀.₄₄ on InP", "family": "amorphous insulators on silicon, germanium and other cubic channels", "design": {"channel": "InP", "host": "Al", "guest": "Si", "share": 0.4, "nitrogen": 0.3}, "what": "one periodic stack of amorphous Al₀.₆Si₀.₄O₁.₀₃N₀.₄₄ and InP(001), with two interfaces", "formula": "Al42In48N34O80P40Si28", "method": "A stack is periodic, with two abrupt interfaces on InP(001), and has no native oxide, interlayer, hydrogen or fixed charge. Both of the channel's faces end in In. The insulator has just enough extra anions to take the electrons of the faces' cut bonds. The insulator was melted and quenched between the faces by the learned potential PET-MAD, with every mass set to 25 u, under restraints that keep the channel whole, its back bonds free of anions, the anions apart and the film unpolarised. Then r²SCAN relaxed it for up to about eight steps at one k-point, with the channel's inner planes held, and lined up the two sides by the potentials at their atoms. The insulator's edges are medians over 6 cells of the glass alone, which PET-MAD quenched and r²SCAN relaxed. They are from PBE0 with 1/ε∞ of exact exchange, in one snapshot of PET-MAD's zero-point and 300 K vibrations. The channel's edges are HSE06's at r²SCAN's lattice, with the valence edge raised as spin–orbit coupling raises r²SCAN's. The code is our DFT code, but for the channel's lattice and spin–orbit shift and the glass's ε∞, which are VASP's.", "check_against_measurements": {"summary": "This method failed its check, against internal photoemission from one group on 12 channels and photoemission from seven groups on silicon. Between channels, a change in the insulator's conduction edge over the channel's valence edge was 0.68 eV off (root mean square), where 0.5 was allowed and predicting no change gives 0.70. A change of insulator was 0.69 eV off for electrons, against 0.64, and 0.87 for holes, against 0.92. Without silica, both were about twice as far off as predicting no change. Against internal photoemission, the conduction edges of insulators other than silica lay 0.5 eV too low on silicon, on average, and 0.5 eV too high on germanium. Barriers for holes were 0.7 eV too high on average, and Al₂O₃'s and HfO₂'s on silicon 0.9 to 2.3 eV too high. Nine of the alloy channels weren't compared, SiGe among them. The channel's gap, which the barrier for electrons subtracts, is unchecked, as are the density, the permittivity and the bonds.", "properties": {}}, "caveats": ["The potential feels no long-range field, and it sets where the ions near the interface end up, and so the interface's dipole. Melting eight pairs again in r²SCAN moved their mean barriers by up to 0.7 eV, and the standard errors leave that out.", "A stack has a gap if r²SCAN gives it over 0.3 eV at its one k-point. The others are averaged in, and the mean is unsound if they are the majority.", "By our own rule, a cell is partly crystallised if its cations' strongest Bragg peak is over half a perfect crystal's. Glassy ones have 0.15 to 0.4 of it, and some lie between.", "The hybrid's gaps of these glasses can miss those of real films by about 2 eV either way. Silica's is 9.9 eV against a measured 8.9 (Afanas'ev and Stesmans, 2000)."], "against_photoemission": "This very pair wasn't compared. In the check's Al₂O₃ on InP, the insulator's conduction edge over the channel's valence edge is within 0.1 eV of one group's measured value, and the barrier for holes is 1.08 eV above what follows from that group's gap of the insulator. Nitrogen moves the valence edge, and this design may miss by another amount.", "this_stack": {"electron_barrier_ev": 3.055, "hole_barrier_ev": 1.907, "r2scan_gap_at_one_k_point_ev": 1.344}, "mean_of_all_stacks": {"electron_barrier_ev": 3.11, "hole_barrier_ev": 1.859, "percent_with_a_gap": 80.0}, "partly_crystallised": false, "strongest_bragg_peak_of_the_cations": 0.19, "mean_atom_of_the_channel_faces": {"bonds_to_insulator_anions": 2.188, "bonds_to_insulator_cations": 0.375, "bonds_along_the_face": 0.0, "share_with_under_four_bonds": 0.062}, "largest_force_left_ev_angstrom": 0.091, "quench_ps": 14.1, "structure_from_learned_potential": {"lattice_angstrom": [[11.81, 0.0, 0.0], [0.0, 11.81, 0.0], [0.0, 0.0, 32.735]], "sites_fractional": [["In", 0.9833, 0.994, 0.4351], ["In", 0.2448, 0.2223, 0.468], ["In", 0.0005, 0.4989, 0.4473], ["In", 0.2333, 0.7344, 0.4503], ["In", 0.472, 0.9777, 0.4492], ["In", 0.7441, 0.287, 0.4647], ["In", 0.5356, 0.536, 0.4513], ["In", 0.741, 0.7441, 0.4475], ["P", 0.1316, 0.3565, 0.4128], ["P", 0.3673, 0.1275, 0.4082], ["P", 0.1249, 0.8722, 0.4025], ["P", 0.3782, 0.6239, 0.4074], ["P", 0.6266, 0.3806, 0.4066], ["P", 0.8539, 0.1416, 0.4092], ["P", 0.6206, 0.8776, 0.4066], ["P", 0.8733, 0.6274, 0.4029], ["In", 0.9998, 0.2498, 0.3627], ["In", 0.2521, 0.0048, 0.3601], ["In", 0.9972, 0.7476, 0.3586], ["In", 0.2513, 0.492, 0.3642], ["In", 0.4985, 0.2521, 0.3631], ["In", 0.7478, 0.0026, 0.3608], ["In", 0.497, 0.7477, 0.3604], ["In", 0.7489, 0.4993, 0.36], ["P", 0.125, 0.125, 0.3157], ["P", 0.375, 0.375, 0.3157], ["P", 0.125, 0.625, 0.3157], ["P", 0.375, 0.875, 0.3157], ["P", 0.625, 0.125, 0.3157], ["P", 0.875, 0.375, 0.3157], ["P", 0.625, 0.625, 0.3157], ["P", 0.875, 0.875, 0.3157], ["In", 0.0, 0.0, 0.2706], ["In", 0.25, 0.25, 0.2706], ["In", 0.0, 0.5, 0.2706], ["In", 0.25, 0.75, 0.2706], ["In", 0.5, 0.0, 0.2706], ["In", 0.75, 0.25, 0.2706], ["In", 0.5, 0.5, 0.2706], ["In", 0.75, 0.75, 0.2706], ["P", 0.125, 0.375, 0.2255], ["P", 0.375, 0.125, 0.2255], ["P", 0.125, 0.875, 0.2255], ["P", 0.375, 0.625, 0.2255], ["P", 0.625, 0.375, 0.2255], ["P", 0.875, 0.125, 0.2255], ["P", 0.625, 0.875, 0.2255], ["P", 0.875, 0.625, 0.2255], ["In", 0.0, 0.25, 0.1804], ["In", 0.25, 0.0, 0.1804], ["In", 0.0, 0.75, 0.1804], ["In", 0.25, 0.5, 0.1804], ["In", 0.5, 0.25, 0.1804], ["In", 0.75, 0.0, 0.1804], ["In", 0.5, 0.75, 0.1804], ["In", 0.75, 0.5, 0.1804], ["P", 0.125, 0.125, 0.1353], ["P", 0.375, 0.375, 0.1353], ["P", 0.125, 0.625, 0.1353], ["P", 0.375, 0.875, 0.1353], ["P", 0.625, 0.125, 0.1353], ["P", 0.875, 0.375, 0.1353], ["P", 0.625, 0.625, 0.1353], ["P", 0.875, 0.875, 0.1353], ["In", 0.0041, 0.9984, 0.0882], ["In", 0.2497, 0.2496, 0.0924], ["In", 0.0018, 0.4976, 0.0912], ["In", 0.249, 0.7539, 0.0896], ["In", 0.5024, 0.0011, 0.091], ["In", 0.755, 0.2466, 0.0891], ["In", 0.5056, 0.5015, 0.0891], ["In", 0.7522, 0.7455, 0.0903], ["P", 0.1246, 0.3685, 0.0489], ["P", 0.3805, 0.1332, 0.0471], ["P", 0.1355, 0.8829, 0.0412], ["P", 0.3742, 0.6264, 0.044], ["P", 0.6463, 0.3847, 0.0438], ["P", 0.8849, 0.1291, 0.0397], ["P", 0.6264, 0.8748, 0.0464], ["P", 0.8823, 0.6245, 0.0468], ["In", 0.0123, 0.2565, 0.9929], ["In", 0.2535, 0.0272, 0.9975], ["In", 0.021, 0.7331, 0.002], ["In", 0.2419, 0.5004, 0.0027], ["In", 0.4873, 0.2855, 0.0102], ["In", 0.7795, 0.9718, 0.0039], ["In", 0.4805, 0.7661, 0.0012], ["In", 0.7851, 0.4961, 0.9941], ["N", 0.1736, 0.1506, 0.9567], ["Si", 0.1189, 0.8436, 0.8814], ["Al", 0.952, 0.7898, 0.7227], ["O", 0.956, 0.0069, 0.4993], ["O", 0.7711, 0.107, 0.7277], ["O", 0.9741, 0.6561, 0.8379], ["N", 0.4406, 0.7994, 0.6183], ["O", 0.5488, 0.2162, 0.6413], ["Si", 0.3147, 0.8675, 0.6089], ["Al", 0.7253, 0.5479, 0.5965], ["Si", 0.068, 0.6455, 0.521], ["O", 0.9945, 0.1012, 0.8004], ["N", 0.4333, 0.5507, 0.7467], ["O", 0.1891, 0.7208, 0.8661], ["Si", 0.5191, 0.501, 0.706], ["N", 0.416, 0.9397, 0.6888], ["O", 0.9959, 0.7062, 0.6784], ["N", 0.2961, 0.8805, 0.5547], ["O", 0.3573, 0.2638, 0.5112], ["Si", 0.838, 0.9485, 0.5219], ["Si", 0.6416, 0.1781, 0.9305], ["O", 0.0981, 0.202, 0.6072], ["O", 0.4653, 0.602, 0.6716], ["O", 0.6794, 0.3126, 0.8255], ["O", 0.1796, 0.0314, 0.693], ["N", 0.3039, 0.3028, 0.8981], ["Al", 0.2783, 0.3139, 0.8439], ["N", 0.7249, 0.0331, 0.527], ["Al", 0.2697, 0.1957, 0.7382], ["Al", 0.8485, 0.9391, 0.6226], ["O", 0.8248, 0.8029, 0.6428], ["Si", 0.8544, 0.2237, 0.7231], ["O", 0.4452, 0.7707, 0.7433], ["Al", 0.3001, 0.0114, 0.8071], ["N", 0.817, 0.5642, 0.6424], ["O", 0.0454, 0.882, 0.8429], ["Al", 0.3802, 0.391, 0.7528], ["O", 0.6605, 0.4249, 0.6265], ["Si", 0.6816, 0.1834, 0.8388], ["N", 0.8179, 0.5391, 0.7831], ["O", 0.8845, 0.3709, 0.8575], ["Si", 0.324, 0.7609, 0.8498], ["Si", 0.4781, 0.3211, 0.5152], ["O", 0.6079, 0.1012, 0.8093], ["Si", 0.471, 0.9073, 0.7341], ["O", 0.3178, 0.0022, 0.6259], ["O", 0.9711, 0.9286, 0.7229], ["O", 0.8536, 0.2882, 0.7676], ["N", 0.4467, 0.0296, 0.5113], ["Al", 0.8854, 0.8344, 0.9262], ["O", 0.4441, 0.9976, 0.9065], ["O", 0.6529, 0.6182, 0.984], ["Al", 0.4867, 0.1248, 0.7784], ["O", 0.557, 0.1384, 0.7264], ["Si", 0.1041, 0.2987, 0.571], ["Si", 0.1189, 0.1504, 0.8135], ["Al", 0.146, 0.6962, 0.6568], ["Al", 0.8853, 0.7488, 0.5456], ["O", 0.9895, 0.3708, 0.5679], ["O", 0.3104, 0.4129, 0.8055], ["O", 0.1525, 0.3823, 0.9574], ["O", 0.3452, 0.1589, 0.6908], ["N", 0.7789, 0.2088, 0.9263], ["O", 0.208, 0.3829, 0.5832], ["O", 0.0742, 0.5046, 0.7786], ["N", 0.3822, 0.9128, 0.9721], ["Al", 0.4543, 0.648, 0.6196], ["O", 0.8262, 0.8269, 0.4977], ["Si", 0.3137, 0.97, 0.5119], ["O", 0.569, 0.5946, 0.5849], ["O", 0.6262, 0.0664, 0.9611], ["O", 0.5636, 0.8356, 0.5336], ["O", 0.1553, 0.5715, 0.5494], ["O", 0.0711, 0.2582, 0.9014], ["O", 0.6424, 0.6653, 0.7759], ["Si", 0.656, 0.0408, 0.7133], ["Al", 0.7922, 0.5443, 0.5082], ["O", 0.3811, 0.3954, 0.9767], ["Si", 0.7343, 0.5989, 0.7426], ["Al", 0.4262, 0.3583, 0.9265], ["N", 0.19, 0.8063, 0.6209], ["Si", 0.3391, 0.9006, 0.9207], ["O", 0.4963, 0.4559, 0.8972], ["N", 0.4659, 0.3726, 0.7032], ["N", 0.063, 0.4934, 0.8939], ["O", 0.8657, 0.8914, 0.5677], ["O", 0.981, 0.041, 0.9152], ["Al", 0.0266, 0.0385, 0.6943], ["Si", 0.6171, 0.5104, 0.8905], ["O", 0.4068, 0.0949, 0.8314], ["Si", 0.8586, 0.6841, 0.6629], ["N", 0.1998, 0.9281, 0.9113], ["O", 0.235, 0.6913, 0.6988], ["N", 0.8298, 0.9221, 0.8104], ["O", 0.9767, 0.1723, 0.7118], ["N", 0.3858, 0.7829, 0.8958], ["Al", 0.5396, 0.7856, 0.8921], ["Al", 0.6392, 0.1, 0.6223], ["O", 0.4954, 0.3678, 0.5649], ["O", 0.9067, 0.869, 0.9784], ["Al", 0.8282, 0.3534, 0.9121], ["O", 0.6744, 0.2115, 0.5804], ["O", 0.1017, 0.0043, 0.571], ["N", 0.1071, 0.6274, 0.4721], ["Si", 0.2099, 0.52, 0.5907], ["O", 0.4537, 0.6572, 0.5272], ["O", 0.165, 0.0918, 0.8557], ["N", 0.1256, 0.2976, 0.823], ["O", 0.7825, 0.7466, 0.8438], ["N", 0.6443, 0.9984, 0.6649], ["O", 0.5384, 0.2625, 0.9453], ["Al", 0.3689, 0.6642, 0.7114], ["N", 0.9229, 0.4041, 0.9576], ["O", 0.4577, 0.4561, 0.5015], ["N", 0.3447, 0.8552, 0.4779], ["O", 0.1161, 0.2283, 0.5265], ["O", 0.9678, 0.735, 0.771], ["Si", 0.7392, 0.8821, 0.8517], ["N", 0.5903, 0.8185, 0.9476], ["N", 0.1002, 0.5912, 0.9738], ["Al", 0.8063, 0.3759, 0.8067], ["Al", 0.4869, 0.6624, 0.7802], ["Al", 0.8764, 0.3673, 0.5357], ["O", 0.4127, 0.9899, 0.7681], ["Si", 0.7833, 0.1384, 0.5592], ["Al", 0.0344, 0.3625, 0.8643], ["O", 0.2005, 0.046, 0.497], ["N", 0.7956, 0.9287, 0.8967], ["O", 0.8129, 0.6922, 0.7145], ["Al", 0.7508, 0.4399, 0.6702], ["Si", 0.0503, 0.4809, 0.9454], ["O", 0.2321, 0.3425, 0.7372], ["O", 0.766, 0.4615, 0.5536], ["O", 0.4016, 0.2413, 0.7664], ["Al", 0.9359, 0.803, 0.819], ["O", 0.8163, 0.2367, 0.5239], ["Al", 0.6131, 0.6938, 0.5381], ["O", 0.7523, 0.6815, 0.5628], ["O", 0.587, 0.268, 0.4951], ["O", 0.1542, 0.5652, 0.6314], ["Al", 0.1351, 0.8538, 0.572], ["Al", 0.4552, 0.5208, 0.5516], ["N", 0.9752, 0.0124, 0.6417], ["Al", 0.8472, 0.0782, 0.8998], ["Al", 0.5263, 0.9606, 0.952], ["Al", 0.5896, 0.3154, 0.6027], ["N", 0.6629, 0.5154, 0.7107], ["O", 0.6021, 0.1467, 0.8815], ["N", 0.8627, 0.4235, 0.4816], ["Si", 0.6778, 0.7015, 0.9465], ["N", 0.2106, 0.1088, 0.778], ["O", 0.8035, 0.313, 0.6894], ["Si", 0.3059, 0.0267, 0.6754], ["N", 0.6656, 0.6225, 0.4883], ["O", 0.9251, 0.6105, 0.5221], ["O", 0.9348, 0.1211, 0.565], ["Al", 0.9678, 0.5928, 0.7888], ["O", 0.5478, 0.0062, 0.5945], ["N", 0.5942, 0.8857, 0.8534], ["Al", 0.1205, 0.0715, 0.9079], ["O", 0.2893, 0.8736, 0.8254], ["O", 0.6093, 0.6488, 0.9042], ["O", 0.408, 0.6795, 0.8245], ["N", 0.8122, 0.1333, 0.8469], ["Al", 0.5153, 0.926, 0.6421], ["N", 0.0414, 0.7714, 0.5426], ["O", 0.6074, 0.9309, 0.7403], ["Al", 0.5184, 0.0259, 0.8575], ["Al", 0.4142, 0.798, 0.5262], ["Al", 0.1674, 0.3983, 0.7811], ["Si", 0.0243, 0.0857, 0.6033], ["Si", 0.8764, 0.0523, 0.8131], ["Al", 0.0604, 0.6367, 0.8796], ["Al", 0.7308, 0.6267, 0.8199], ["Al", 0.573, 0.9876, 0.5414], ["O", 0.3517, 0.5538, 0.5914], ["Si", 0.1894, 0.2735, 0.9282], ["O", 0.6513, 0.5275, 0.8438], ["O", 0.809, 0.7063, 0.9348], ["O", 0.717, 0.4531, 0.9175], ["O", 0.0222, 0.7686, 0.9087], ["Al", 0.4843, 0.2282, 0.69], ["O", 0.776, 0.0623, 0.6048], ["Al", 0.0689, 0.0833, 0.526]]}, "structure_after_r2scan": {"lattice_angstrom": [[11.81, 0.0, 0.0], [0.0, 11.81, 0.0], [0.0, 0.0, 32.735]], "sites_fractional": [["In", 0.9827, 0.9875, 0.4349], ["In", 0.241, 0.2142, 0.4678], ["In", 0.9975, 0.4919, 0.4477], ["In", 0.2307, 0.7274, 0.4511], ["In", 0.4684, 0.9709, 0.4494], ["In", 0.7425, 0.2788, 0.464], ["In", 0.5328, 0.5295, 0.4508], ["In", 0.7385, 0.7362, 0.4473], ["P", 0.1313, 0.3521, 0.4131], ["P", 0.3662, 0.1232, 0.4084], ["P", 0.1248, 0.8674, 0.4025], ["P", 0.3768, 0.6207, 0.4071], ["P", 0.6257, 0.3761, 0.4063], ["P", 0.855, 0.1371, 0.4096], ["P", 0.6202, 0.8741, 0.4071], ["P", 0.8733, 0.6232, 0.4028], ["In", 0.999, 0.248, 0.3629], ["In", 0.2502, 0.0025, 0.3603], ["In", 0.9956, 0.7458, 0.3586], ["In", 0.2491, 0.4891, 0.3645], ["In", 0.4964, 0.2495, 0.3633], ["In", 0.7467, 0.0005, 0.3611], ["In", 0.4959, 0.7463, 0.3607], ["In", 0.7469, 0.497, 0.3601], ["P", 0.125, 0.125, 0.3157], ["P", 0.375, 0.375, 0.3157], ["P", 0.125, 0.625, 0.3157], ["P", 0.375, 0.875, 0.3157], ["P", 0.625, 0.125, 0.3157], ["P", 0.875, 0.375, 0.3157], ["P", 0.625, 0.625, 0.3157], ["P", 0.875, 0.875, 0.3157], ["In", 0.0, 0.0, 0.2706], ["In", 0.25, 0.25, 0.2706], ["In", 0.0, 0.5, 0.2706], ["In", 0.25, 0.75, 0.2706], ["In", 0.5, 0.0, 0.2706], ["In", 0.75, 0.25, 0.2706], ["In", 0.5, 0.5, 0.2706], ["In", 0.75, 0.75, 0.2706], ["P", 0.125, 0.375, 0.2255], ["P", 0.375, 0.125, 0.2255], ["P", 0.125, 0.875, 0.2255], ["P", 0.375, 0.625, 0.2255], ["P", 0.625, 0.375, 0.2255], ["P", 0.875, 0.125, 0.2255], ["P", 0.625, 0.875, 0.2255], ["P", 0.875, 0.625, 0.2255], ["In", 0.0, 0.25, 0.1804], ["In", 0.25, 0.0, 0.1804], ["In", 0.0, 0.75, 0.1804], ["In", 0.25, 0.5, 0.1804], ["In", 0.5, 0.25, 0.1804], ["In", 0.75, 0.0, 0.1804], ["In", 0.5, 0.75, 0.1804], ["In", 0.75, 0.5, 0.1804], ["P", 0.125, 0.125, 0.1353], ["P", 0.375, 0.375, 0.1353], ["P", 0.125, 0.625, 0.1353], ["P", 0.375, 0.875, 0.1353], ["P", 0.625, 0.125, 0.1353], ["P", 0.875, 0.375, 0.1353], ["P", 0.625, 0.625, 0.1353], ["P", 0.875, 0.875, 0.1353], ["In", 0.0024, 0.9985, 0.0881], ["In", 0.2479, 0.2509, 0.092], ["In", 0.001, 0.4976, 0.0908], ["In", 0.2476, 0.7544, 0.0893], ["In", 0.5011, 0.0022, 0.0906], ["In", 0.7532, 0.2472, 0.0889], ["In", 0.5048, 0.5017, 0.0888], ["In", 0.7505, 0.7462, 0.0899], ["P", 0.1179, 0.3641, 0.0478], ["P", 0.3772, 0.1329, 0.0463], ["P", 0.1312, 0.8814, 0.0406], ["P", 0.3692, 0.6233, 0.0437], ["P", 0.6441, 0.3848, 0.0431], ["P", 0.8807, 0.1269, 0.0394], ["P", 0.6216, 0.8729, 0.0456], ["P", 0.8793, 0.6239, 0.0463], ["In", 0.006, 0.2505, 0.9905], ["In", 0.2478, 0.0262, 0.997], ["In", 0.0165, 0.7317, 0.0005], ["In", 0.2344, 0.4973, 0.0022], ["In", 0.4832, 0.2866, 0.0096], ["In", 0.7744, 0.9706, 0.0031], ["In", 0.4735, 0.7646, 0.001], ["In", 0.7818, 0.4966, 0.9932], ["N", 0.1644, 0.1489, 0.9568], ["Si", 0.1091, 0.8406, 0.8815], ["Al", 0.9462, 0.7796, 0.722], ["O", 0.952, 0.9986, 0.4991], ["O", 0.7643, 0.098, 0.7285], ["O", 0.9636, 0.6521, 0.8383], ["N", 0.4371, 0.7904, 0.6175], ["O", 0.5423, 0.2065, 0.6405], ["Si", 0.3105, 0.8567, 0.6083], ["Al", 0.7207, 0.5381, 0.5958], ["Si", 0.0646, 0.6371, 0.5209], ["O", 0.9854, 0.0948, 0.7991], ["N", 0.4277, 0.5416, 0.7462], ["O", 0.18, 0.7176, 0.8661], ["Si", 0.5135, 0.4916, 0.7055], ["N", 0.4095, 0.9292, 0.6885], ["O", 0.9909, 0.697, 0.6774], ["N", 0.2908, 0.8702, 0.5542], ["O", 0.3532, 0.2565, 0.5107], ["Si", 0.834, 0.9396, 0.5214], ["Si", 0.6333, 0.1764, 0.9296], ["O", 0.0934, 0.1929, 0.6068], ["O", 0.461, 0.5942, 0.6713], ["O", 0.6735, 0.311, 0.8254], ["O", 0.1731, 0.0213, 0.6918], ["N", 0.2964, 0.2965, 0.8975], ["Al", 0.2716, 0.3045, 0.843], ["N", 0.721, 0.0241, 0.526], ["Al", 0.2613, 0.1883, 0.737], ["Al", 0.8439, 0.9287, 0.6217], ["O", 0.8177, 0.7932, 0.6423], ["Si", 0.8477, 0.2144, 0.7221], ["O", 0.4386, 0.7622, 0.7434], ["Al", 0.2926, 0.0053, 0.8057], ["N", 0.8128, 0.5538, 0.6414], ["O", 0.0346, 0.8772, 0.8431], ["Al", 0.3727, 0.3831, 0.7515], ["O", 0.6547, 0.4157, 0.6257], ["Si", 0.6738, 0.1808, 0.838], ["N", 0.8094, 0.5311, 0.7832], ["O", 0.8786, 0.3662, 0.8561], ["Si", 0.3145, 0.7567, 0.8493], ["Si", 0.4748, 0.3128, 0.5143], ["O", 0.5992, 0.0998, 0.8085], ["Si", 0.4644, 0.8983, 0.7339], ["O", 0.3144, 0.9918, 0.6252], ["O", 0.9646, 0.9184, 0.7222], ["O", 0.8466, 0.2809, 0.7663], ["N", 0.4425, 0.0209, 0.5116], ["Al", 0.8753, 0.8282, 0.9259], ["O", 0.4343, 0.995, 0.9059], ["O", 0.6442, 0.6131, 0.9835], ["Al", 0.4793, 0.1184, 0.7772], ["O", 0.5504, 0.1303, 0.7255], ["Si", 0.1004, 0.2896, 0.5708], ["Si", 0.1098, 0.1434, 0.8127], ["Al", 0.1419, 0.6856, 0.6565], ["Al", 0.8817, 0.7397, 0.545], ["O", 0.9869, 0.3628, 0.567], ["O", 0.3034, 0.403, 0.8044], ["O", 0.1449, 0.3791, 0.9567], ["O", 0.3382, 0.149, 0.6899], ["N", 0.7704, 0.2068, 0.925], ["O", 0.2049, 0.3733, 0.5827], ["O", 0.0669, 0.498, 0.7806], ["N", 0.3744, 0.9101, 0.9715], ["Al", 0.4505, 0.639, 0.6192], ["O", 0.8236, 0.8181, 0.4971], ["Si", 0.3097, 0.9619, 0.5121], ["O", 0.5647, 0.5856, 0.584], ["O", 0.6175, 0.064, 0.9596], ["O", 0.5609, 0.8267, 0.5326], ["O", 0.1512, 0.5622, 0.5494], ["O", 0.0641, 0.2545, 0.901], ["O", 0.6361, 0.66, 0.7734], ["Si", 0.6492, 0.0325, 0.713], ["Al", 0.7887, 0.5359, 0.508], ["O", 0.373, 0.3924, 0.9762], ["Si", 0.7278, 0.5899, 0.7417], ["Al", 0.4173, 0.3552, 0.926], ["N", 0.1863, 0.7955, 0.6206], ["Si", 0.3297, 0.8981, 0.9201], ["O", 0.4843, 0.4542, 0.8967], ["N", 0.4585, 0.3642, 0.7021], ["N", 0.0579, 0.4889, 0.893], ["O", 0.8611, 0.8817, 0.567], ["O", 0.9702, 0.0425, 0.9167], ["Al", 0.0202, 0.028, 0.6936], ["Si", 0.6039, 0.5092, 0.8881], ["O", 0.3975, 0.0906, 0.8303], ["Si", 0.8539, 0.674, 0.6618], ["N", 0.19, 0.9254, 0.9112], ["O", 0.2294, 0.6812, 0.6989], ["N", 0.8206, 0.9161, 0.8095], ["O", 0.9697, 0.1621, 0.7108], ["N", 0.3766, 0.7805, 0.8951], ["Al", 0.5302, 0.7834, 0.8913], ["Al", 0.6341, 0.0906, 0.6219], ["O", 0.4922, 0.359, 0.5638], ["O", 0.8985, 0.8654, 0.9778], ["Al", 0.8192, 0.3517, 0.9104], ["O", 0.6693, 0.202, 0.5801], ["O", 0.0973, 0.9954, 0.5707], ["N", 0.1051, 0.6198, 0.4721], ["Si", 0.2064, 0.5103, 0.5906], ["O", 0.4498, 0.6486, 0.5261], ["O", 0.1526, 0.0861, 0.8553], ["N", 0.1183, 0.2905, 0.8223], ["O", 0.7702, 0.7407, 0.8431], ["N", 0.6377, 0.9898, 0.6647], ["O", 0.5314, 0.2613, 0.9448], ["Al", 0.3641, 0.6557, 0.7111], ["N", 0.9143, 0.4019, 0.9562], ["O", 0.4553, 0.448, 0.5005], ["N", 0.3425, 0.849, 0.4775], ["O", 0.1125, 0.219, 0.5261], ["O", 0.9608, 0.7275, 0.7708], ["Si", 0.7302, 0.8771, 0.8508], ["N", 0.5812, 0.8148, 0.947], ["N", 0.0922, 0.5871, 0.9732], ["Al", 0.8017, 0.369, 0.8054], ["Al", 0.4801, 0.6529, 0.7804], ["Al", 0.8723, 0.3577, 0.5353], ["O", 0.4061, 0.9826, 0.7675], ["Si", 0.7783, 0.1287, 0.5588], ["Al", 0.0284, 0.358, 0.8634], ["O", 0.1963, 0.0366, 0.4966], ["N", 0.7884, 0.9233, 0.8959], ["O", 0.8087, 0.6814, 0.7137], ["Al", 0.745, 0.4305, 0.6693], ["Si", 0.0428, 0.4771, 0.9444], ["O", 0.2232, 0.3354, 0.7361], ["O", 0.7626, 0.4522, 0.5531], ["O", 0.3937, 0.2329, 0.7642], ["Al", 0.9269, 0.798, 0.8184], ["O", 0.8111, 0.2277, 0.5238], ["Al", 0.6094, 0.6846, 0.5374], ["O", 0.7489, 0.6713, 0.5618], ["O", 0.5826, 0.2597, 0.4932], ["O", 0.1498, 0.5538, 0.6314], ["Al", 0.1309, 0.8448, 0.5719], ["Al", 0.4506, 0.5121, 0.5508], ["N", 0.9699, 0.0019, 0.6409], ["Al", 0.8374, 0.0742, 0.8991], ["Al", 0.5176, 0.958, 0.9512], ["Al", 0.5839, 0.3055, 0.6023], ["N", 0.6574, 0.5054, 0.71], ["O", 0.5932, 0.145, 0.8807], ["N", 0.8597, 0.4148, 0.4813], ["Si", 0.6674, 0.6969, 0.9459], ["N", 0.2019, 0.1022, 0.7772], ["O", 0.7965, 0.3016, 0.6878], ["Si", 0.3001, 0.0163, 0.6747], ["N", 0.6626, 0.614, 0.4876], ["O", 0.9218, 0.6022, 0.521], ["O", 0.93, 0.1121, 0.5648], ["Al", 0.9599, 0.5866, 0.7896], ["O", 0.5435, 0.9965, 0.5939], ["N", 0.5854, 0.8847, 0.8533], ["Al", 0.1092, 0.0702, 0.9076], ["O", 0.2791, 0.8696, 0.8252], ["O", 0.5993, 0.6459, 0.9036], ["O", 0.3967, 0.6747, 0.8235], ["N", 0.8032, 0.1275, 0.8457], ["Al", 0.5092, 0.9177, 0.6416], ["N", 0.0374, 0.7625, 0.5424], ["O", 0.6005, 0.9229, 0.7401], ["Al", 0.5094, 0.024, 0.857], ["Al", 0.4112, 0.7898, 0.5256], ["Al", 0.16, 0.3908, 0.7804], ["Si", 0.0195, 0.0762, 0.6031], ["Si", 0.8666, 0.0467, 0.8116], ["Al", 0.0528, 0.6328, 0.8792], ["Al", 0.7195, 0.6215, 0.8185], ["Al", 0.5697, 0.9784, 0.541], ["O", 0.3476, 0.545, 0.5909], ["Si", 0.1825, 0.2702, 0.9276], ["O", 0.6251, 0.5315, 0.8405], ["O", 0.7994, 0.7006, 0.9351], ["O", 0.7079, 0.4513, 0.9126], ["O", 0.0134, 0.7644, 0.9091], ["Al", 0.4768, 0.2194, 0.6891], ["O", 0.7703, 0.0514, 0.6041], ["Al", 0.0648, 0.0741, 0.5258]]}, "definitions": "The barrier for holes is the channel's valence edge less the insulator's, and that for electrons is the insulator's conduction edge less the channel's. By our own rule, the glass's valence edge passes over one filled level for every 20 anions, which in oxides usually puts it 0.2 to 0.7 eV under the highest, and with nitrogen can put it further. Its conduction edge passes over up to as many empty levels that are spread over fewer than ten atoms.", "run_times": ["r²SCAN and HSE06 on the channel's crystal in our DFT code (8 atoms): 28 s on 16 vCPUs (AMD EPYC).", "melt, quench and vibrations of the glass with PET-MAD, 6 runs (124 atoms): 3,126 to 3,215 s each on 4 vCPUs (AMD EPYC).", "r²SCAN relaxation of the glass in our DFT code, 6 runs (124 atoms): 217 to 723 s each on 16 vCPUs (AMD EPYC).", "levels of the glass in our DFT code, once with HSE06 and twice with dielectric-dependent PBE0, 6 runs (124 atoms): 172 to 326 s each on 16 vCPUs (AMD EPYC, Intel Xeon).", "melt and quench of the insulator on the channel with PET-MAD, 10 runs (272 atoms): 812 to 1,761 s each on 16 vCPUs (AMD EPYC, Intel Xeon).", "r²SCAN relaxation of the stack in our DFT code, 10 runs (272 atoms): 129 to 688 s each on 16 vCPUs (AMD EPYC, Intel Xeon)."]}